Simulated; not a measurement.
{"formula": "VFe14Si", "space_group": "Cmmm", "property": "relaxed structure and formation energy", "method": {"name": "r²SCAN", "program": "dft", "known_error": "On magnetic metals in our tests, it missed measured formation enthalpies by 0.08 eV per atom and volumes by 2% on average. Its competing phases and elements may have used any of our builds. Put on one zero, their energies agreed within 0.13 meV per atom in nine of ten, but about one magnetic run in fifty ended in another state."}, "notes": ["A learned potential took the relaxation's first steps, and DFT finished it. No distortion of lower symmetry was looked for, except any that an order of spins or orbitals brings, so the crystal may be unstable against one.", "The hull is built from a list of measured and predicted phases of these elements, in the same method. Most of those were relaxed by a learned potential and then loosely by DFT, which in a few left the potential's cell as it was.", "In our tests the cohesive energies of 22 transition metals missed by 0.4 eV per atom on average, and a compound carries its elements' errors in proportion.", "The states at the Fermi level are averaged over about 0.1 eV.", "A label such as Fe1 counts that element's sites, in the structure's order.", "The formation energy is relative to bcc V, ferromagnetic bcc Fe and diamond Si.", "Our list of phases has no other structure of this formula, so none was compared.", "r²SCAN puts the magnetic metals Cr, Fe and Co too low in energy beside many of their compounds, so one that has been made can seem unstable, most of all where that element is among its competing phases. In our tests, the formation energies of CoSb, Co₂P, Zr₂Co, HfCo₂, FeGe, FeSi and Cr₃Si lay about 0.1 to 0.2 eV per atom above measured ones, but those of Pt's alloys with Cr or Fe (CrPt₃, FePt, FePt₃ and Fe₃Pt) lay about as far below.", "r²SCAN can give a metal moments that are too large, or that the real one lacks, and can choose the wrong order."], "structure": {"cell": {"a": 5.765, "b": 8.061, "c": 8.065}, "sites": [["V", "2a", 0, 0, 0], ["Fe", "2c", 0.5, 0, 0.5], ["Fe", "2d", 0, 0, 0.5], ["Fe", "4e", 0.25, 0.25, 0], ["Fe", "4f", 0.25, 0.25, 0.5], ["Fe", "8n", 0, 0.2534, 0.248], ["Fe", "8o", 0.2489, 0, 0.2518], ["Si", "2b", 0.5, 0, 0]], "relaxed_in": "r²SCAN", "before_relaxation": {"source": "a calculated one from the Alexandria database", "space_group": "Cmmm", "cell": {"a": 5.675, "b": 8.009, "c": 8.019}, "sites": [["V", "2a", 0, 0, 0], ["Fe", "2c", 0.5, 0, 0.5], ["Fe", "2d", 0, 0, 0.5], ["Fe", "4e", 0.25, 0.25, 0], ["Fe", "4f", 0.25, 0.25, 0.5], ["Fe", "8n", 0, 0.2515, 0.2494], ["Fe", "8o", 0.2506, 0, 0.2495], ["Si", "2b", 0.5, 0, 0]]}}, "values": {"formation_energy_eV_per_atom": -0.091, "energy_above_hull_meV_per_atom": 13, "cohesive_energy_eV_per_atom": 4.76, "band_gap_eV": 0.0, "states_at_fermi_level_per_eV_per_atom": 0.54, "unenhanced_sommerfeld_coefficient_mJ_per_K2_per_mol_of_atoms": 1.28, "density_g_per_cm3": 7.63, "volume_Å3_per_atom": 11.71, "magnetic_order": "ferrimagnetic", "kind_of_order_is_decided_in_this_method": true, "net_moment_μB_per_formula_unit": 33.44, "dimensions_of_bonding": 3, "is_polar": false, "nearest_neighbours_Å": {"Fe–Fe": 2.46, "Fe–Si": 2.48, "V–Fe": 2.48}, "neighbours": {"V": "12 Fe (4 at 2.48, 4 at 2.49 and 4 at 2.86 Å) and 2 Si at 2.88 Å", "Fe1, Fe2 and Fe4": "14 Fe (8 at 2.46 to 2.49 and 6 at 2.84 to 2.88 Å)", "Fe3": "10 Fe (4 at 2.47, 4 at 2.86 and 2 at 2.88 Å), 2 V at 2.48 Å and 2 Si at 2.48 Å", "Fe5": "12 Fe (8 at 2.46 to 2.50 and 4 at 2.84 to 2.88 Å), 1 Si at 2.82 Å and 1 V at 2.86 Å", "Fe6": "12 Fe (6 at 2.46 to 2.50 and 6 at 2.84 to 2.90 Å), 1 V at 2.49 Å and 1 Si at 2.49 Å", "Si": "12 Fe (4 at 2.48, 4 at 2.49 and 4 at 2.82 Å) and 2 V at 2.88 Å"}, "lowest_mixture_of_other_formulas": [{"formula": "Fe8Si", "space_group": "C2/m", "share_of_atoms": 0.519, "formation_energy_eV_per_atom": -0.115, "structure_is_from": "our own calculations"}, {"formula": "VFe7", "space_group": "I4/mmm", "share_of_atoms": 0.462, "formation_energy_eV_per_atom": -0.08, "structure_is_from": "our own calculations"}, {"formula": "Fe2VSi", "space_group": "Fm-3m", "share_of_atoms": 0.019, "formation_energy_eV_per_atom": -0.363, "structure_is_from": "the Materials Project"}], "energy_above_that_mixture_meV_per_atom": 13}, "notes_on_the_results": {"notes": ["The relaxed crystal is itself among the listed phases, one from Alexandria."]}, "run_times": {"relaxation_and_ground_state": ["The learned potential PET-OMat, first guess at the structure, which DFT may not use (16 atoms): 12 s on 4 vCPUs (Intel Xeon).", "r²SCAN single point (16 atoms, 48 k-points, spin-polarised): 39 s on 4 vCPUs (AMD EPYC).", "r²SCAN single point, 2 runs (16 atoms, 180 k-points, spin-polarised, light settings): 29 s to 4.0 min each on 16 vCPUs (AMD EPYC).", "r²SCAN relaxation, 2 runs (16 atoms, 240 k-points, spin-polarised): 29 s (7 steps) and 43 s (9 steps) on 16 vCPUs (AMD EPYC).", "r²SCAN single point (16 atoms, 180 k-points, light settings): 13 s on 4 vCPUs (AMD EPYC).", "r²SCAN single point, 87 runs (16 atoms, spin-polarised): from 8 s (180 k-points, light settings) to 50 s (1,152 k-points) on 16 vCPUs, summing to 30 min.", "r²SCAN single point with band energies (16 atoms, 1,152 k-points, bands at 193 k-points, spin-polarised): 71 s on 16 vCPUs (AMD EPYC).", "Together these used 9.8 vCPU-hours."]}}